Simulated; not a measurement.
{"formula": "Sr2IrO4", "space_group": "I4_1/acd", "property": "pair of antisites", "of": {"defect": "Ir and Sr on each other's sites", "ends_as": "another defect, in which an exchanged atom lies far from the site that it was given", "charge": 0}, "method": {"name": "r²SCAN supercell, relaxed in a fixed cell", "program": "dft", "known_error": "It wasn't checked against measurement; in seven tests a larger cell changed it by up to 0.34 eV, and may change it by more where the two atoms aren't neighbours or leave their sites."}, "notes": ["Two nearby atoms of unlike elements, from among Ir and Sr, were exchanged in a ferromagnetic supercell of 112 atoms that repeats every 10.9 Å, and all atoms were relaxed in the fixed cell.", "The values leave out spin–orbit coupling.", "The remaining notes are on the crystal's structure and ground state.", "Without a U, r²SCAN can turn an insulating oxide or halide with moments into a metal.", "The magnetic orders were compared without spin–orbit coupling, which is strong on Ir, and can change which is lowest.", "r²SCAN can give a metal moments that are too large, or that the real one lacks, and can choose the wrong order."], "caution": "Some of these results are doubtful; see the notes after them.", "structure": {"origin_choice": 2, "cell": {"a": 5.475, "c": 25.923}, "sites": [["Sr", "16d", 0, 0.25, 0.0504], ["Ir", "8a", 0, 0.25, 0.375], ["O", "16d", 0, 0.25, 0.2952], ["O", "16f", 0.1963, 0.4463, 0.125]], "relaxed_in": "r²SCAN", "starting_structure": "a measured one from the Crystallography Open Database"}, "values": {"energy_to_exchange_two_nearby_atoms_eV": 4.75}, "ground_state": {"method": "r²SCAN", "program": "dft", "energy_above_hull_meV_per_atom": 7, "magnetic_order": "ferromagnetic", "kind_of_order_is_decided_in_this_method": false}, "notes_on_the_results": {"notes": ["The pair is Ir–Sr (3.35 Å), whose exchange takes 4.75 eV.", "The exchanged Ir ends 1.0 Å from the site that it was given, so the energy is that of what the swap turns into, and not of a plain pair of antisites. The distances that shorten by 0.4 Å or more, to under 3.6 Å, are 1 Ir–Sr from 3.78 to 3.08 Å, 1 Ir–O from 2.74 to 1.91 Å, 1 Ir–O from 2.46 to 1.95 Å, 2 Ir–Sr from 3.83 to 3.32 Å, 1 Ir–O from 2.48 to 2.05 Å, 1 Ir–O from 2.74 to 2.08 Å and 6 more, which may include new bonds. Besides, 1 Ir and 2 O move by 0.7 to 1.1 Å.", "The exchanged atoms' moments: Ir +0.7 μB, against +0.4 on its own site. Each is counted in a sphere whose size follows the atom's shortest bond, so part of a change can come from that. It changes the crystal's net moment by +2.48 μB.", "A learned potential (PET-OMat) gave DFT its first guess. It also pushed the atoms around this pair to look for other minima, and the lowest that it reached in that way led DFT to the same energy as another starting structure.", "The remaining notes are on the crystal's structure and ground state.", "The magnetic order is undecided, since the lowest states are too close to rank with confidence.", "The Ir ions lie on a symmetry axis and, by a rough count from the net moment, may have their d level partly filled. Uniform strains that split it led to no clearly lower state, but no run started from a Jahn–Teller distortion that alternates from ion to ion. So r²SCAN could have missed a gap that needs such a distortion, or an order of the orbitals or charges.", "The ground state's Fermi level lies about 0.7 eV below a gap of about 0.8 eV, with 4 holes between them for every 28 atoms.", "Spin–orbit coupling takes the ground state's largest spin moment from 0.46 to 0.09 μB."]}, "run_times": {"this_property": ["Choice of a supercell: 1 s on 16 vCPUs (Intel Xeon).", "The learned potential PET-OMat, relaxations of a supercell with an antisite pair (112 atoms, 1 defect position): 2.1 min on 16 vCPUs (AMD EPYC).", "r²SCAN relaxation in a fixed cell, 3 runs (112 atoms, 12 k-points, spin-polarised): from 4.0 min (5 steps) to 9.0 min (10 steps) on 16 vCPUs (AMD EPYC), summing to 18 min.", "r²SCAN single point, 3 runs (spin-polarised): from 78 s (28 atoms, 384 k-points) to 3.5 min (112 atoms, 12 k-points) on 16 vCPUs (AMD EPYC), summing to 7.2 min.", "r²SCAN single point (28 atoms, 48 k-points, spin-polarised): 46 s on 4 vCPUs (AMD EPYC).", "r²SCAN single point (112 atoms, 96 k-points, spin-polarised): 11 min on 32 vCPUs (AMD EPYC).", "Together these used 13 vCPU-hours.", "Its runs, timed or not, include those on the perfect crystal."]}}